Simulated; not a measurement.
{"formula": "Sc3PtSn3", "space_group": "C2/m", "property": "relaxed structure and formation energy", "method": {"name": "r²SCAN", "program": "dft", "known_error": "On alloys and other crystals with few anions or none in our tests, it missed measured formation enthalpies by 0.05 eV per atom and volumes by 1.5% on average. Its competing phases and elements may have used any of our builds. Put on one zero, their energies agreed within 0.13 meV per atom in nine of ten, but about one magnetic run in fifty ended in another state."}, "notes": ["The values with spin–orbit coupling rest on a further run, with no atom moved. All the others leave it out.", "The hull is built from a list of measured and predicted phases of these elements, in the same method. Most of those were relaxed by a learned potential and then loosely by DFT, which in a few left the potential's cell as it was.", "In our tests the cohesive energies of 22 transition metals missed by 0.4 eV per atom on average, and a compound carries its elements' errors in proportion.", "The states at the Fermi level are averaged over about 0.1 eV.", "A label such as Sc1 counts that element's sites, in the structure's order.", "The formation energy is relative to hcp Sc (ferromagnetic in r²SCAN, unlike the real metal; the moments lower that metal by about 40 meV per Sc atom), fcc Pt and grey Sn.", "r²SCAN puts grey tin, the reference for Sn, about 0.1 eV per atom too far below white tin, the metal (against the real difference in Mehl et al., arXiv:2010.07168). So a metal's formation energy can be about 0.1 eV too high for each Sn atom, as our fit to measured intermetallics also finds, with a wide scatter. That changes its energy above the hull only where elemental Sn is a competing phase."], "structure": {"cell": {"a": 10.613, "b": 4.263, "c": 14.527, "beta": 108.95}, "sites": [["Sc", "4i", 0.0088, 0, 0.3718], ["Sc", "4i", 0.0977, 0, 0.9281], ["Sc", "4i", 0.2236, 0, 0.238], ["Pt", "4i", 0.2686, 0, 0.6281], ["Sn", "4i", 0.3559, 0, 0.4669], ["Sn", "4i", 0.3676, 0, 0.9226], ["Sn", "4i", 0.5024, 0, 0.7739]], "relaxed_in": "r²SCAN", "before_relaxation": {"source": "a guess, made by putting other elements into a known structure and scaling its cell", "space_group": "C2/m", "cell": {"a": 10.634, "b": 4.286, "c": 14.285, "beta": 109.37}, "sites": [["Sc", "4i", 0.0206, 0, 0.3779], ["Sc", "4i", 0.0983, 0, 0.9238], ["Sc", "4i", 0.2363, 0, 0.2355], ["Pt", "4i", 0.2587, 0, 0.6197], ["Sn", "4i", 0.3551, 0, 0.4654], ["Sn", "4i", 0.3709, 0, 0.9239], ["Sn", "4i", 0.4824, 0, 0.7683]]}}, "values": {"formation_energy_eV_per_atom": -0.796, "energy_above_hull_meV_per_atom": 76, "cohesive_energy_eV_per_atom": 4.73, "band_gap_eV": 0.0, "states_at_fermi_level_per_eV_per_atom": 0.54, "unenhanced_sommerfeld_coefficient_mJ_per_K2_per_mol_of_atoms": 1.28, "density_g_per_cm3": 7.33, "volume_Å3_per_atom": 22.2, "magnetic_order": "none", "formation_energy_with_spin_orbit_eV_per_atom": -0.791, "band_gap_with_spin_orbit_eV": 0.0, "states_at_fermi_level_with_spin_orbit_per_eV_per_atom": 0.54, "dimensions_of_bonding": 3, "is_polar": false, "nearest_neighbours_Å": {"Pt–Sn": 2.65, "Sc–Pt": 2.87, "Sc–Sn": 2.89}, "neighbours": {"Sc1": "3 Pt (1 at 2.95 and 2 at 3.18 Å), 7 Sn at 2.98 to 3.49 Å and 4 Sc (1 at 3.44, 2 at 3.70 and 1 at 3.79 Å)", "Sc2": "7 Sn at 2.89 to 3.22 Å and 2 Sc at 3.39 and 3.48 Å", "Sc3": "2 Pt at 2.87 Å, 6 Sn at 2.97 to 3.17 Å and 4 Sc (1 at 3.44, 1 at 3.48 and 2 at 3.70 Å)", "Pt": "4 Sn (2 at 2.65, 1 at 2.69 and 1 at 2.78 Å) and 5 Sc (2 at 2.87, 1 at 2.95 and 2 at 3.18 Å)", "Sn1": "3 Pt (2 at 2.65 and 1 at 2.78 Å), 1 Sn at 2.89 Å and 6 Sc at 3.15 to 3.49 Å [2 more Sn at 3.45 Å]", "Sn2": "7 Sc at 2.89 to 3.22 Å and 2 Sn at 2.95 and 2.98 Å", "Sn3": "1 Pt at 2.69 Å, 1 Sn at 2.95 Å and 7 Sc at 2.97 to 3.17 Å"}, "lowest_mixture_of_other_formulas": [{"formula": "ScSn", "space_group": "I4_1/amd", "share_of_atoms": 0.571, "formation_energy_eV_per_atom": -0.695, "structure_is_by_analogy": true}, {"formula": "ScPtSn", "space_group": "F-43m", "share_of_atoms": 0.429, "formation_energy_eV_per_atom": -1.107, "structure_is_from": "OQMD"}], "energy_above_that_mixture_meV_per_atom": 76}, "notes_on_the_results": {"notes": ["DFT reaches this structure both by itself and after a learned potential has taken the relaxation's first steps. No distortion of lower symmetry was looked for, except any that an order of spins or orbitals brings, so the crystal may be unstable against one.", "The ScPtSn in the mixture lies 28 meV per atom below a measured form, which is in space group P-62c (COD 7222598).", "Another structure of this formula, one built by analogy with a form of Sc₃PtSi₃, in space group Pnma, lies 56 meV per atom above the crystal.", "No lower state came from starting with parallel or opposed spins."]}, "run_times": {"relaxation_and_ground_state": ["The learned potential PET-MAD, first guess at the structure, which DFT may not use (14 atoms): 13 s on 4 vCPUs (Intel Xeon).", "r²SCAN single point, 4 runs (14 atoms): from 16 s (120 k-points, light settings) to 26 s (36 k-points, spin-polarised) on 4 vCPUs (AMD EPYC), summing to 81 s.", "r²SCAN single point, 10 runs: from 8 s to 24 s (both of those: 14 atoms, 120 k-points, spin-polarised, light settings) on 16 vCPUs, summing to 2.5 min.", "r²SCAN relaxation, 2 runs (14 atoms): 14 s (54 k-points, 7 steps) and 19 s (144 k-points, 6 steps) on 16 vCPUs (AMD EPYC).", "r²SCAN single point with band energies (14 atoms, 144 k-points, bands at 236 k-points): 28 s on 16 vCPUs (AMD EPYC).", "r²SCAN single point with density of states (14 atoms, 98 k-points, 784-point k-mesh for the density of states): 14 s on 16 vCPUs (AMD EPYC).", "r²SCAN+SOC single point with density of states (14 atoms, 98 k-points, 784-point k-mesh for the density of states): 66 s on 16 vCPUs (AMD EPYC).", "Together these used 84 vCPU-minutes."]}}